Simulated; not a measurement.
{"formula": "LaIn(PO4)2", "space_group": "P-3", "property": "spin–orbit splittings at the band edges", "method": {"name": "r²SCAN with spin–orbit coupling", "program": "dft", "known_error": "In our tests on 11 semiconductors with no atom heavier than tellurium, r²SCAN's split-off energies were typically 5% under the measured ones (in Carrier and Wei, arXiv:cond-mat/0403409), while its gaps are usually too narrow, and its spin splittings have had only one test against measurement (Sakano et al., arXiv:1205.3005)."}, "notes": ["The bands, and so the gap, were made self-consistent with spin–orbit coupling, with no atom moved.", "The crystal has an inversion, which with time reversal keeps every level twofold, so no band's spins are split.", "The remaining notes are on the crystal's structure and ground state.", "The gap in r²SCAN is typically 20 to 30% too narrow, by our tests."], "values": {"r²SCAN_gap_without_the_coupling_eV": 4.83, "r²SCAN_gap_with_the_coupling_eV": 4.76, "valence_top_at": "A", "conduction_bottom_at": "A", "valence_spin_splitting_meV": 0, "valence_spin_splitting_coefficient_α_eV_Å": 0, "conduction_spin_splitting_meV": 0, "conduction_spin_splitting_coefficient_α_eV_Å": 0}, "structure": {"cell": {"a": 5.008, "c": 7.201}, "sites": [["La", "1a", 0, 0, 0], ["In", "1b", 0, 0, 0.5], ["P", "2d", "1/3", "2/3", 0.2328], ["O", "2d", "1/3", "2/3", 0.0204], ["O", "6g", 0.0872, 0.3438, 0.2981]], "relaxed_in": "r²SCAN", "starting_structure": "a calculated one from the Alexandria database"}, "ground_state": {"method": "r²SCAN", "program": "dft", "energy_above_hull_meV_per_atom": 57, "magnetic_order": "none"}, "notes_on_the_results": {"notes": ["Without the coupling, neither edge is a threefold level that lies clear of the other bands, so no split-off energy is given."]}, "run_times": {"this_property": ["r²SCAN+SOC single point with band energies (12 atoms, 72 k-points, with a search for the band edges over many further k-points): 10 s on 16 vCPUs (AMD EPYC)."]}}